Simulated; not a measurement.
{"formula": "LaSc2O4", "space_group": "Fd-3m", "property": "optical response and colour of a metal", "method": {"name": "r²SCAN", "program": "dft", "known_error": "In our tests on 21 metals, its reflectance near 633 nm missed the measured one by 4 percentage points in the median, but by 19 to 28 in copper, TiN and AuAl₂, and in an earlier test by 38 in VN."}, "notes": ["The spectrum is that of independent particles, without local fields or spin–orbit coupling. The free electrons' damping isn't calculated, but taken as 0.1 eV. The transitions between bands are smeared by 0.1 eV, and their lifetimes, which would smooth peaks and dips, are left out.", "A reflectance is a flat surface's at normal incidence, and the colour is that of its mirror reflection in daylight. They and ε are means over polarisations. The film is free-standing and has that mean ε, and the sunlight is AM1.5G. The sphere is far smaller than the wavelength, and a value for a range is a mean over photon energy. The dip is the lowest clear local minimum from 390 to 750 nm, and its place is only rough.", "r²SCAN misplaces the f levels of La, so the transitions from or to them are unreliable.", "The lowest plasmon is taken as the first energy at which ε₁ rises through zero with an ε₂ under 2, or under 5 if that zero is sharp. The strongest peak of energy loss can lie far higher."], "structure": {"origin_choice": 2, "cell": {"a": 9.286}, "sites": [["La", "8a", 0.125, 0.125, 0.125], ["Sc", "16d", 0.5, 0.5, 0.5], ["O", "32e", 0.2675, 0.2675, 0.2675]], "relaxed_in": "r²SCAN", "starting_structure": "a calculated one from the Alexandria database"}, "values": {"unscreened_plasma_energy_of_free_electrons_eV": 3.02, "lowest_plasmon_eV": 1.5, "interband_onset_eV": null, "width_of_clear_window_above_plasmon_eV": 3.74, "reflectance_percent": {"450 nm": 7, "550 nm": 4, "633 nm": 2, "650 nm": 2}, "permittivity_at_633_nm": {"ε1": 1.5, "ε2": 0.63}, "dip_in_reflectance": {"wavelength_nm": 650, "reflectance_percent": 2}, "interband_ε2": {"0.5 eV": 1.3, "0.75 eV": 1.1, "1 eV": 1.2, "1.25 eV": 0.83, "1.5 eV": 0.95, "2 eV": 0.49, "3 eV": 0.24, "5 eV": 0.52}, "colour_CIELAB": {"L*": 25, "a*": -2, "b*": -14, "C*": 14}, "sunlight_absorbed_by_an_opaque_piece_percent": 71, "daylight_through_a_10_nm_film_percent": 94, "absorption_of_a_small_sphere_in_water_um2_per_um3": {"400 to 700 nm": 3.6, "700 to 1350 nm": 28}, "mean_interband_ε2_from_800_to_2500_nm": 1.0}, "ground_state": {"method": "r²SCAN", "program": "dft", "energy_above_hull_meV_per_atom": 140, "magnetic_order": "none"}, "notes_on_the_results": {"notes": ["With the transitions between bands, the lowest plasmon lies at 1.50 eV, where the mean ε₁ rises through zero and ε₂, with the free electrons' part, is 1.2.", "Up to 8 eV, the mean ε₂ of the transitions between bands has local peaks of 0.63 at 4.4 eV and 5.9 at 6.7 eV. It is already over 1 at 0.3 eV, the lowest energy that is looked at, so no onset is given. But it falls under 1 higher up. Counting only energies below 5 eV, it stays there longest from 1.15 eV, and that stretch ends at 5.24 eV. It stays under 1 from the plasmon up to 5.24 eV, which is a clear window of 3.74 eV.", "Between 0.5 and 5 eV, a small sphere of it in water absorbs with its most prominent peak at 1.13 eV, where its cross-section for each volume is 71 μm² per μm³ and ε is −3.2 + 1.7i. The sphere's plasmon needs ε₁ near −3.5 and a small ε₂.", "The remaining notes are on the crystal's structure and ground state.", "Another structure of this formula, one from Alexandria in space group Cmcm, lies 69 meV per atom below the crystal."]}, "run_times": {"this_property": ["r²SCAN single point with independent-particle optics (14 atoms, 7×7×7 k-mesh, 165 bands, k·p interpolation between the k-points): 50 s on 4 vCPUs (AMD EPYC)."]}}